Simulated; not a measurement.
{"formula": "C10H11NOS", "space_group": "P-1", "property": "Bader charges", "method": {"name": "r²SCAN+rVV10, with Bader's analysis of the density", "program": "our DFT code", "known_error": "In our tests on over 100 crystals, our DFT code's and VASP's mean charges of an element differed by 0.01 e in the median, and by about 0.3 e at most, in perchlorates, where our DFT code's match a calculation with all the electrons."}, "notes": ["Sites are numbered by element in the order of the structure's list, and are given only where an element's atoms differ by 0.05 e or more.", "A Bader charge is not an oxidation state: in a salt it's usually smaller, and in an alloy it also counts how the atoms share the space.", "Our own script averages the atoms' charges, and gives any maximum of the density on a bond between two like atoms of a non-metal or metalloid to those atoms.", "The remaining notes are on the crystal's structure and ground state.", "In a crystal of molecules, the gap in r²SCAN+rVV10 was typically 35 to 45% narrower than by G₀W₀ in our tests."], "structure": {"cell": {"a": 6.163, "b": 8.013, "c": 8.93, "alpha": 84.14, "beta": 79.37, "gamma": 77.98}, "sites": [["C", "2i", 0.0013, 0.3821, 0.171], ["C", "2i", -0.0061, 0.1304, 0.7898], ["C", "2i", 0.0123, 0.1917, 0.6335], ["C", "2i", 0.0439, 0.7161, 0.6741], ["C", "2i", 0.1818, 0.7035, 0.3995], ["C", "2i", 0.2139, 0.8126, 0.1274], ["C", "2i", 0.2119, 0.617, 0.5523], ["C", "2i", 0.2167, 0.1463, 0.5143], ["C", "2i", 0.2435, 0.3018, 0.1062], ["C", "2i", 0.347, 0.2268, 0.2454], ["H", "2i", 0.0112, 0.4827, 0.812], ["H", "2i", 0.1034, 0.8322, 0.6874], ["H", "2i", 0.12, 0.6282, 0.9005], ["H", "2i", 0.131, 0.0467, 0.8364], ["H", "2i", 0.1861, 0.4849, 0.5588], ["H", "2i", 0.2763, 0.837, 0.0073], ["H", "2i", 0.2527, 0.1966, 0.0344], ["H", "2i", 0.2587, 0.0075, 0.5034], ["H", "2i", 0.3397, 0.3921, 0.0399], ["H", "2i", 0.3643, 0.1795, 0.5472], ["H", "2i", 0.3808, 0.6129, 0.5759], ["O", "2i", 0.4536, 0.8358, 0.7519], ["N", "2i", 0.181, 0.2356, 0.3684], ["S", "2i", 0.3874, 0.6832, 0.24]], "relaxed_in": "r²SCAN+rVV10", "starting_structure": "a measured one from the Crystallography Open Database"}, "values": {"mean_charges_e": {"C": 0.17, "H": 0.06, "O": -1.26, "N": -1.27, "S": 0.23}, "charges_of_unlike_sites_e": {"C1": 0.01, "C2": -0.02, "C3": -0.01, "C4": 0.37, "C5": -0.25, "C6": -0.3, "C7": 0.04, "C8": 0.37, "C9": -0.02, "C10": 1.51, "H1": 0.03, "H2": 0.05, "H3": 0.03, "H4": 0.1, "H5": 0.03, "H6": 0.14, "H7": 0.04, "H8": 0.06, "H9": 0.03, "H10": 0.06, "H11": 0.04}, "mean_basin_volumes_Å3": {"C": 8.9, "H": 6.1, "O": 18.2, "N": 11.0, "S": 26.0}}, "ground_state": {"method": "r²SCAN+rVV10", "program": "our DFT code", "energy_above_hull_meV_per_atom": 152, "magnetic_order": "none"}, "notes_on_the_results": {"notes": ["The remaining notes are on the crystal's structure and ground state.", "Its volume ends 8% smaller than in the measured structure from which it began. The calculation leaves out thermal and zero-point expansion."]}, "run_times": {"this_property": ["Our DFT code, r²SCAN+rVV10 single point with Bader charges (48 atoms, 96 k-points): 29 s on 16 vCPUs (AMD EPYC)."]}}